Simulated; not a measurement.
{"formula": "AgCuAl2Te4", "space_group": "I-4", "property": "point defect", "of": {"defect": "Si on Al's site", "site": ["Al", "2b", 0, 0, 0.5]}, "method": {"name": "HSE06 supercell at one k-point, with the atoms held where r²SCAN+rVV10 left them after a search in PBEsol, and corrected for its size", "program": "VASP 6.6.1, with our DFT code for the band gap and the permittivities, and pydefect 0.10.1 for the correction", "known_error": "Twenty donors' levels were 0.13 eV from measured ones on average, but the eight deeper than 0.1 eV were 0.3 off and the worst 1.2."}, "notes": ["Charges from +1 to −3 were calculated, in a supercell of 48 atoms whose images lie 11.5 Å apart. There, at one mean-value k-point, away from Γ, VASP relaxed 19 defect structures with PBEsol, and then, with r²SCAN+rVV10, the best at each charge that the defect held. A relaxation stops, often at its first step in the second functional, once it is predicted to gain under 4 meV more in the first or 8 meV in the second, and that gain is counted. One that runs out of steps may have up to 50 meV left. The size correction (after Kumagai and Oba) uses a static permittivity of 9.7 to 9.9 by axis. Of two sites it is on the one that is lowest at a charge of +1, by 0.09 eV in PBEsol. Its other charges were started only there, and on another site its levels may differ.", "Only the nearest neighbours are listed, so longer bonds may be left out.", "The remaining notes are on the crystal's structure and ground state.", "r²SCAN+rVV10 puts Cu's and Ag's filled d levels too high, so such a compound's gap is typically 0.6 to 1.1 eV too narrow, and can close.", "With spin–orbit coupling a gap in r²SCAN+rVV10 is usually too narrow, so it needn't be nearer the real one than the gap without."], "structure": {"cell": {"a": 6.16, "c": 12.05}, "sites": [["Ag", "2a", 0, 0, 0], ["Cu", "2c", 0, 0.5, 0.25], ["Al", "2b", 0, 0, 0.5], ["Al", "2d", 0, 0.5, 0.75], ["Te", "8g", 0.2372, 0.2445, 0.3692]], "relaxed_in": "r²SCAN+rVV10", "starting_structure": "a calculated one from the Open Quantum Materials Database"}, "values": {"host_band_gap_eV": 2.12, "stable_charges": [1, -1], "further_charges_may_be_stable": true, "transition_levels": [{"charges": "+1/-1", "above_valence_band_eV": 1.37, "below_conduction_band_eV": 0.75}]}, "ground_state": {"method": "r²SCAN+rVV10", "program": "our DFT code", "energy_above_hull_meV_per_atom": 7, "magnetic_order": "none"}, "notes_on_the_results": {"notes": ["VASP then ran HSE06 on four of the defect's structures and on the perfect cell, with the atoms held. Those are the states that were stable in r²SCAN or might become so, and the hybrid hasn't tested any other charge. The valence-band top is the perfect cell's highest level, moved by r²SCAN's step from its k-point to the true top, and the gap of 2.1 eV is HSE06's by our DFT code. These values leave out spin–orbit coupling, which narrows the ground state's gap by 0.14 eV.", "As the Fermi level rises through the gap, the defect's charge goes from +1 to −1. (+1/−1) lies 1.37 eV above the valence-band top and 0.75 eV below the conduction-band bottom. It takes more than one electron at once, but there the charge 0 lies 0.02 eV higher, so near that a negative U isn't shown.", "Counting from the valence-band top, the study from r²SCAN+rVV10's energies, in the same gap, has (+1/−1) at 1.34 eV.", "At a charge of +1, it has 4 Te at 2.57 Å, where Al had 4 Te at 2.62 Å. At a charge of −1, it has 3 Te at 2.66 to 2.75 Å, 1 Cu at 2.74 Å, 1 Ag at 2.91 Å and 1 Al at 3.06 Å, where Al had 4 Te at 2.62 Å (of which 1 Te is now 4.32 Å away), and lies 1.9 Å off the site."]}, "run_times": {"this_property": ["Our DFT code, r²SCAN single point, 2 runs (8 atoms): 10 s (36 k-points) and 19 s (200 k-points) on 4 vCPUs (AMD EPYC).", "Our DFT code, r²SCAN single point with band energies, 3 runs (8 atoms): from 14 s (36 k-points, bands at 18 k-points) to 20 s (36 k-points, bands at 62 k-points) on 4 vCPUs (AMD EPYC), summing to 48 s.", "Our DFT code, HSE06 single point with band energies (8 atoms, 4×4×4 k-mesh, bands at 2 k-points): 80 s on 16 vCPUs (AMD EPYC).", "Our DFT code, r²SCAN DFPT Γ-point phonons, permittivity and Born charges with their ground state (8 atoms, 75 k-points, 6×6×6 k-mesh for the density and further k-points of its own for the field's response): 62 s on 16 vCPUs (AMD EPYC).", "pydefect, finite-size charge corrections, 30 runs: 1 to 3 s each on 4 vCPUs (AMD EPYC), summing to 62 s.", "Its runs, timed or not, include those on the perfect crystal, and the semilocal search for the defect's structures."]}}